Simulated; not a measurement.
{"formula": "Mg4ScNb3N8", "space_group": "R-3m", "property": "Bader charges", "method": {"name": "r²SCAN, with Bader's analysis of the density", "program": "our DFT code", "known_error": "In our tests on over 100 crystals, our DFT code's and VASP's mean charges of an element differed by 0.01 e in the median, and by about 0.3 e at most, in perchlorates, where our DFT code's match a calculation with all the electrons."}, "notes": ["A Bader charge is not an oxidation state: in a salt it's usually smaller, and in an alloy it also counts how the atoms share the space.", "Our own script averages the atoms' charges, and gives any maximum of the density on a bond between two like atoms of a non-metal or metalloid to those atoms.", "Electrons between the atoms, as in an electride, count as an atom's unless the density has a maximum there."], "values": {"mean_charges_e": {"Mg": 1.73, "Sc": 1.86, "Nb": 2.23, "N": -1.93}, "mean_basin_volumes_Å3": {"Mg": 4.7, "Sc": 8.2, "Nb": 10.1, "N": 13.9}}, "structure": {"cell": {"a": 6.178, "c": 15.298}, "sites": [["Mg", "3a", 0, 0, 0], ["Mg", "9e", 0.5, 0, 0], ["Sc", "3b", 0, 0, 0.5], ["Nb", "9d", 0.5, 0, 0.5], ["N", "6c", 0, 0, 0.2476], ["N", "18h", 0.1629, 0.8371, 0.0871]], "relaxed_in": "r²SCAN", "starting_structure": "a calculated one from the Alexandria database"}, "ground_state": {"method": "r²SCAN", "program": "our DFT code", "energy_above_hull_meV_per_atom": 57, "magnetic_order": "none"}, "notes_on_the_results": {"notes": ["The remaining notes are on the crystal's structure and ground state.", "The ground state's Fermi level lies about 1.1 eV above a gap of about 0.5 eV, with 2 electrons between them for every 16 atoms."]}, "run_times": {"this_property": ["Our DFT code, r²SCAN single point with Bader charges (16 atoms, 11×11×11 k-mesh): 17 s on 16 vCPUs (Intel Xeon)."]}}